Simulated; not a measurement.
{"formula": "Na2Cu3Ge4O12", "space_group": "P-1", "property": "dielectric response", "method": {"name": "r²SCAN finite displacements for the vibrations and the Born charges, by forces and Berry phases, and HSE06 perturbation theory for the electronic permittivity, at 0 K, in its magnetic order", "program": "dft", "known_error": "In our tests of this method on magnetic insulators in which HSE06 gave a value, most of them with a U, the electronic permittivity was typically 5% from the measured one (12 crystals, whose mean errors reached 10%), and the static one typically 7% (15, many measured at room temperature, whose mean errors reached 21%)."}, "notes": ["Perturbation theory here doesn't take r²SCAN with spin, so the electronic permittivity is HSE06's, on the same structure.", "The indices and the reflectance, at normal incidence, hold well below the gap and above the vibrations, and the polarisability is by Clausius and Mossotti's relation. A single permittivity is a mean over directions, and the single index and the reflectance follow from the mean electronic permittivity. The principal indices are listed lowest first, and the birefringence is their spread.", "Tensors have x along a and y in the plane of a and b, and a Born tensor is that of the atom at its site's listed position, with a row for each direction of the field. An element's sites are numbered in the structure's order.", "The listed frequencies are harmonic, at Γ and transverse, with each degenerate set given once. Stability away from Γ wasn't calculated.", "The remaining notes are on the crystal's structure and ground state.", "r²SCAN can choose the wrong magnetic order, or give one to a crystal that really has none."], "caution": "The crystal's structure or ground state is in some doubt; see the notes after the results.", "values": {"static_permittivity": 8.88, "electronic_permittivity": 3.24, "ionic_permittivity": 5.64, "refractive_index": 1.8, "principal_refractive_indices": [1.711, 1.835, 1.854], "birefringence": 0.143, "reflectance_below_the_gap": 0.082, "electronic_polarisability_Å3_per_formula_unit": 26.3, "static_permittivity_tensor": [[8.72, -0.75, -2.7], [-0.75, 7.66, 1.97], [-2.7, 1.97, 10.3]], "electronic_permittivity_tensor": [[3.24, 0.22, -0.11], [0.22, 3.18, 0.1], [-0.11, 0.1, 3.32]], "born_charges_e": [{"site": "Na", "mean": 1.1, "tensor": [[1.12, -0.07, -0.07], [-0.08, 1.06, 0.06], [-0.02, 0, 1.13]]}, {"site": "Cu1", "mean": 1.89, "tensor": [[2.28, 0.27, -0.27], [0.35, 1.52, 0.25], [-0.29, 0.07, 1.86]]}, {"site": "Cu2", "mean": 1.84, "tensor": [[1.72, 0.43, -0.14], [0.67, 1.62, 0.3], [-0.34, 0.21, 2.17]]}, {"site": "Ge1", "mean": 3.46, "tensor": [[3.47, 0.59, -0.11], [0.2, 3.7, -0.34], [-0.18, 0.53, 3.19]]}, {"site": "Ge2", "mean": 3.5, "tensor": [[3.44, 0.32, -0.27], [-0.01, 3.21, 0.27], [0.27, -0.27, 3.85]]}, {"site": "O1", "mean": -1.99, "tensor": [[-2.66, -0.67, 0.81], [-0.53, -1.61, 0.14], [0.68, 0.11, -1.68]]}, {"site": "O2", "mean": -1.69, "tensor": [[-1.45, -0.16, 0.24], [-0.23, -1.62, -0.53], [0.19, -0.56, -2.0]]}, {"site": "O3", "mean": -1.73, "tensor": [[-1.52, -0.37, -0.08], [-0.29, -1.92, -0.44], [0.1, -0.53, -1.76]]}, {"site": "O4", "mean": -1.74, "tensor": [[-1.59, -0.58, 0.03], [-0.4, -2.38, 0.2], [0.03, 0.04, -1.25]]}, {"site": "O5", "mean": -1.78, "tensor": [[-1.3, -0.07, 0.39], [-0.04, -1.24, -0.01], [0.05, 0.27, -2.8]]}, {"site": "O6", "mean": -1.91, "tensor": [[-2.39, 0.45, -0.66], [0.53, -1.58, 0.23], [-0.64, 0.17, -1.76]]}], "infrared_active_frequencies_cm-1": [73, 100, 132, 139, 163, 174, 188, 207, 218, 227, 242, 256, 260, 284, 289, 307, 344, 364, 408, 443, 483, 489, 508, 525, 739, 764, 780, 800, 813, 881], "permittivity_that_each_adds": [2.15, 0.11, 0.2, 0.06, 0.03, 0.01, 0.15, 0.01, 0.16, 0.2, 0.13, 0.13, 0.25, 0.18, 0.04, 0.11, 0.18, 0.05, 0.07, 0.25, 0.13, 0.12, 0.21, 0.05, 0.27, 0.17, 0.1, 0.04, 0.08, 0.03], "other_optical_frequencies_cm-1": [66, 77, 109, 121, 136, 165, 182, 186, 189, 217, 234, 254, 260, 279, 298, 319, 338, 345, 426, 431, 456, 500, 516, 543, 721, 758, 783, 790, 830, 884], "highest_polar_longitudinal_frequency_cm-1": 916}, "structure": {"cell": {"a": 5.49, "b": 6.261, "c": 7.665, "alpha": 87.75, "beta": 77.62, "gamma": 87.68}, "sites": [["Na", "2i", 0.0892, 0.2467, 0.5949], ["Cu", "1a", 0, 0, 0], ["Cu", "2i", 0.4934, 0.8386, 0.1785], ["Ge", "2i", 0.2447, 0.3964, 0.1823], ["Ge", "2i", 0.3072, 0.7804, 0.6275], ["O", "2i", 0.0632, 0.5964, 0.6802], ["O", "2i", 0.2344, 0.9927, 0.7749], ["O", "2i", 0.2678, 0.171, 0.0517], ["O", "2i", 0.2789, 0.6528, 0.0922], ["O", "2i", 0.298, 0.8826, 0.4159], ["O", "2i", 0.4163, 0.3619, 0.3559]], "relaxed_in": "r²SCAN", "starting_structure": "a measured one from the Crystallography Open Database"}, "ground_state": {"method": "r²SCAN", "program": "dft", "energy_above_hull_meV_per_atom": 32, "magnetic_order": "ferrimagnetic", "kind_of_order_is_decided_in_this_method": false}, "notes_on_the_results": {"notes": ["Of the 5.64 that the ions add to the mean permittivity, 2.15 comes from the vibration at 73 cm⁻¹ (kinetic energy 53% O, 23% Na and 14% Cu). The polar vibrations' mean frequency, weighted by what each adds and taken over inverse squares, is 110 cm⁻¹.", "The lowest optical vibration's kinetic energy is 58% Ge and 31% O, and the highest one's 96% O.", "The structure's symmetry forbids piezoelectricity.", "For comparison, the crystal was relaxed again and calculated wholly in PBEsol, with a U of 7 eV on Cu. Its volume there is the same. Its gap on the k-mesh is then 1.95 eV. That gives a mean electronic permittivity of 3.94 and no firm static one, with the lowest vibration at 44 cm⁻¹. That relaxation, and any run in PBEsol with phonons or Berry phases, count in this record's times, but not in its values.", "The remaining notes are on the crystal's structure and ground state.", "The magnetic order is undecided, since the lowest states are too close to rank with confidence.", "The gap depends on the order: in r²SCAN and on the same k-points, another state, with opposed spins and no net moment, has a gap that is 0.14 eV wider.", "Without a U, the gap in r²SCAN of a compound with moments on an open d shell can be several times too narrow."]}, "run_times": {"this_property": ["r²SCAN finite-difference Γ-point phonons with their ground state (21 atoms, 60 k-points, spin-polarised): 12 min on 16 vCPUs (Intel Xeon).", "r²SCAN single point with Berry-phase polarisation, 64 runs (21 atoms, 120 k-points, spin-polarised): 21 to 82 s each on 16 vCPUs (Intel Xeon), summing to 49 min.", "HSE06 single point (21 atoms, 24 k-points, spin-polarised): 66 s on 16 vCPUs (Intel Xeon).", "HSE06 DFPT permittivity and Born charges with their ground state (21 atoms, 24 k-points, further k-points of its own for the field's response, spin-polarised): 8.3 min on 32 vCPUs (Intel Xeon).", "PBEsol+U single point, 4 runs (21 atoms, spin-polarised): from 7 s (24 k-points, light settings) to 22 s (40 k-points) on 4 vCPUs (AMD EPYC), summing to 57 s.", "PBEsol+U single point (21 atoms, 160 k-points, spin-polarised): 31 s on 16 vCPUs (Intel Xeon).", "PBEsol+U search for the lowest filling of the orbitals, 2 runs (21 atoms, 12 k-points, spin-polarised, light settings): 7 to 15 s each on 4 vCPUs (AMD EPYC).", "PBEsol+U relaxation (21 atoms, 40 k-points, spin-polarised, 7 steps): 22 s on 16 vCPUs (Intel Xeon).", "PBEsol+U single point with band energies, 3 runs (21 atoms, 160 k-points, spin-polarised): from 27 s (bands at 15 k-points) to 58 s (bands at 157 k-points) on 16 vCPUs (Intel Xeon), summing to 1.9 min.", "PBEsol+U DFPT Γ-point phonons, permittivity and Born charges with their ground state (21 atoms, 60 k-points, further k-points of its own for the field's response, spin-polarised): 4.0 min on 16 vCPUs (Intel Xeon).", "Together these used 23 vCPU-hours."]}}